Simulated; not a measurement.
{"formula": "InAlSb2", "space_group": "P-4m2", "property": "point defect", "of": {"defect": "Mg on In's site"}, "method": {"name": "HSE06 supercell at one k-point, with the atoms held where r²SCAN+rVV10 left them after a search in PBEsol, and corrected for its size", "program": "VASP 6.6.1, with our DFT code for the band gap and the permittivities, and pydefect 0.10.1 for the correction", "known_error": "Only two deep acceptors' levels were checked, which were 0.06 and 0.13 eV deeper than measured."}, "notes": ["Charges from +1 to −1 were calculated, in a supercell of 48 atoms whose images lie 11.8 Å apart. There, at one mean-value k-point, away from Γ, VASP relaxed eight defect structures with PBEsol, and then, with r²SCAN+rVV10, the best at each charge that the defect held. A relaxation stops, often at its first step in the second functional, once it is predicted to gain under 4 meV more in the first or 8 meV in the second, and that gain is counted. One that runs out of steps may have up to 50 meV left. The size correction (after Kumagai and Oba) uses a static permittivity of 13.5 to 13.8 by axis.", "Only the nearest neighbours are listed, so longer bonds may be left out.", "A shallow level's depth isn't the hybrid's own, since the model takes its mass and permittivity from the study in r²SCAN.", "The remaining notes are on the crystal's structure and ground state.", "Without spin–orbit coupling, a narrow gap in r²SCAN+rVV10 of a compound of Sb, Te, Hg or Tl can be too wide as well as too narrow.", "With spin–orbit coupling a gap in r²SCAN+rVV10 is usually too narrow, so it needn't be nearer the real one than the gap without."], "structure": {"cell": {"a": 4.476, "c": 6.34}, "sites": [["In", "1a", 0, 0, 0], ["Al", "1c", 0.5, 0.5, 0.5], ["Sb", "2g", 0, 0.5, 0.2669]], "relaxed_in": "r²SCAN+rVV10", "starting_structure": "a calculated one from the Materials Project"}, "values": {"host_band_gap_eV": 1.26, "stable_charges": [0, -1], "transition_levels": [{"charges": "0/-1", "above_valence_band_eV": 0.03, "below_conduction_band_eV": 1.23, "kind": "shallow acceptor"}]}, "ground_state": {"method": "r²SCAN+rVV10", "program": "our DFT code", "energy_above_hull_meV_per_atom": 8, "magnetic_order": "none"}, "notes_on_the_results": {"notes": ["VASP then ran HSE06 on two of the defect's structures and on the perfect cell, with the atoms held. Those are the states that were stable in r²SCAN or might become so, and the hybrid hasn't tested any other charge. The valence-band top is the perfect cell's highest level, moved by r²SCAN's step from its k-point to the true top, and the gap of 1.3 eV is HSE06's by our DFT code. These values leave out spin–orbit coupling, which narrows the ground state's gap by 0.22 eV.", "As the Fermi level rises through the gap, the defect's charge goes from 0 to −1. (0/−1) is shallow: no deeper state of its hole was found, and a hydrogen-like model with a calculated band mass of 0.35 free-electron masses binds it by roughly 0.026 eV. No positive state was found to be stable in the gap.", "Counting from the valence-band top, the study from r²SCAN+rVV10's energies, in the same gap, has (0/−1) shallow, about 0.026 eV from the valence-band top by a hydrogen-like model.", "At a charge of −1, it has 4 Sb at 2.76 Å, where In had 4 Sb at 2.81 Å.", "The remaining notes are on the crystal's structure and ground state.", "The crystal lies 8 meV per atom above another structure of this formula, one from Alexandria in space group I-42d."]}, "run_times": {"this_property": ["Our DFT code, r²SCAN single point, 2 runs (4 atoms): 3 s (294 k-points) and 6 s (72 k-points) on 4 vCPUs.", "Our DFT code, r²SCAN single point with band energies, 3 runs (4 atoms): from 4 s (245 k-points, bands at 4 k-points) to 13 s (72 k-points, bands at 66 k-points) on 4 vCPUs (Intel Xeon), summing to 27 s.", "Our DFT code, HSE06 single point with band energies (4 atoms, 108 k-points, bands at 2 k-points): 17 s on 16 vCPUs (AMD EPYC).", "Our DFT code, r²SCAN DFPT Γ-point phonons, permittivity and Born charges with their ground state (4 atoms, 245 k-points, further k-points of its own for the field's response): 78 s on 4 vCPUs (Intel Xeon Platinum 8488C).", "pydefect, finite-size charge corrections, 8 runs: 2 to 3 s each on 4 vCPUs (AMD EPYC), summing to 17 s.", "Its runs, timed or not, include those on the perfect crystal, and the semilocal search for the defect's structures."]}}